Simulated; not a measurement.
{"reaction": "MoBr5 + NH3 → MoBr4(NH2) + HBr", "what": "Exchange of Br in molybdenum pentabromide with NH3, in the gas", "ligands": {"NH2": "amido"}, "about": "Each species is calculated as one uncharged molecule in vacuum, in its lowest form found, whatever its form in a real solid, liquid or vapour. Molecules are chosen to fill series, and some have never been made.", "series": ["Exchange of Br in MBr5 with NH3, in the gas", "Exchange of X in MoX5 with NH3, in the gas", "Exchange of Br in MoBr5 with a co-reactant, in the gas"], "method": {"program": "The DFT code, in Gaussian basis sets, with all electrons and scalar relativity (X2C).", "structures": "Shapes, conformers and spins were searched with the learned potential OrbMol-v2. The lowest few of each spin were then relaxed in PBE0-D3(BJ), which also gave the harmonic vibrations. That used x2c-TZVPPall on C and H, and the energies' basis on other atoms.", "energies": "Single points on those structures, each with a search for lower electronic states, in x2c-TZVPPall (quadruple zeta from K on) with added diffuse functions, and with no counterpoise correction. Open shells are unrestricted, and so is a singlet where that lowers it. Each species has the spin that is lowest in ωB97M-V, which is the main method. ωB97M(2) is a double hybrid. Its second-order term can fail badly for a partly filled d shell, above all in the first row.", "CCSD(T)": "On restricted Hartree–Fock orbitals, in x2c-TZVPPall, plus MP2's change on going to x2c-QZVPPall with added diffuse functions. Hf to Hg instead have cc-pwCVTZ-PP and cc-pwCVQZ-PP, with core potentials. The valence is correlated, with any shells just under it, and the rest is frozen. It isn't extrapolated to a complete basis.", "thermal_terms": "An ideal gas at 1 bar, of rigid rotors with PBE0-D3(BJ)'s unscaled harmonic vibrations. The entropy of modes under about 100 cm⁻¹ is damped by Grimme's formula. Only one conformer counts, so entropies and free energies of floppy molecules are rough. All the methods share these terms, and the spin–orbit shift.", "charges_and_bond_orders": "Intrinsic charges and spin populations come from the DFT code's own form of intrinsic atomic orbitals, and bond orders are Wiberg–Mayer indices in similar orbitals.", "spin_orbit_coupling": "Its shift is that of self-consistent two-component PBE0, in a triple-zeta basis with spin–orbit core potentials on heavy atoms. A light degenerate radical has its first-order lowering instead, and a free F, Cl or Br atom has its hydride's shift plus that lowering (an atom's from the DFT code's built-in PBE atom)."}, "check_against_measurements": "This reaction counts as unchecked, as the check had too few cases like it. On 30 measured exchange enthalpies (nearly all the mean, per ligand, of replacing all of a centre's halides, methyls or hydrides with HF or water), ωB97M-V is off by a mean of 5 kJ/mol (11%), and passes the marks that were set beforehand.", "check_of_the_search": "Of 139 random reactions that were searched again, with 2.5 times the effort and other random starts, 0 of 263 species and 2 of 32 saddles came out over 4 kJ/mol lower. The largest fall in a barrier was 41 kJ/mol (13%). The reaction enthalpies moved by a mean of 0.1 kJ/mol (0.04%). That leaves out 1 whose repeat hadn't ended.", "products_less_reactants": {"enthalpy_at_298_K_kJ_per_mol": {"ωB97M-V": -7.1, "PBE0-D3(BJ)": 1.4, "r²SCAN-D4": -0.8, "ωB97M(2)": 5.9, "CCSD(T)": -3.4}, "agreement": "The 5 values disagree on its sign. They span 13 kJ/mol, or 183% of ωB97M-V's.", "its_parts_kJ_per_mol": {"ωB97M-V electronic energy": 1.8, "spin–orbit shift": 0.6, "PBE0-D3(BJ) zero-point energy": -7.8, "heating to 298 K": -1.7}, "PBE0-D3(BJ)_entropy_at_298_K_J_per_mol_K": -8, "ωB97M-V_Gibbs_energy_at_1_bar_kJ_per_mol": {"298 K": -5, "500 K": -4, "700 K": -4}, "D3(BJ)_dispersion's_part_of_PBE0's_value_kJ_per_mol": 2.1}, "barrier": {"path": "One step, in the reactant's spin, in which one molecule of the co-reactant binds to the centre, and passes a hydrogen to the leaving ligand's donor atom. No other mechanism was searched, and one may be faster. Any complex of the two reactants isn't calculated here. Where a Lewis acid meets a base such as NH3 or H2O, the barrier from their complex can be higher by 100 kJ/mol or more.", "search": "It's the lowest found in 16 tries with the learned potential OrbMol-v2, refined in PBE0-D3(BJ). It was followed downhill to both sides in PBE0-D3(BJ) too.", "check_against_measurements": "This kind of step is unchecked, as the check had no such case. A check on 9 measured activation energies (of β-hydride elimination from alkyls of B, Al and Ga, and of the decay of SiH4, Si2H6 and GeH4) missed its marks, as only 5 gave a saddle in PBE0. With ωB97M-V added for such saddles, 9 of the same cases give one, and ωB97M-V is off by a mean of 10 kJ/mol (6.3%), and most on Si2H6, whose saddle lies under its products. Its changes between like molecules are 83% off, and too few are clear for a verdict.", "from_the_separate_reactants_to_the_saddle_without_tunnelling": {"enthalpy_at_298_K_kJ_per_mol": {"ωB97M-V": 35.8, "PBE0-D3(BJ)": 23.3, "r²SCAN-D4": 19.2, "ωB97M(2)": 42.4, "CCSD(T)": 36.1}, "agreement": "The 5 values agree on its sign. They span 23 kJ/mol, or 65% of ωB97M-V's.", "its_parts_kJ_per_mol": {"ωB97M-V electronic energy": 43.1, "spin–orbit shift": 0.8, "PBE0-D3(BJ) zero-point energy": -2.2, "heating to 298 K": -5.8}, "PBE0-D3(BJ)_entropy_at_298_K_J_per_mol_K": -161, "ωB97M-V_Gibbs_energy_at_1_bar_kJ_per_mol": {"298 K": 84, "500 K": 117, "700 K": 151}, "D3(BJ)_dispersion's_part_of_PBE0's_value_kJ_per_mol": -12.1}, "saddle_in_PBE0-D3(BJ)": {"imaginary_wavenumber_cm⁻¹": 297, "breaking": [{"bond": "N–H", "length_Å": 1.211, "order": 0.5}, {"bond": "Mo–Br", "length_Å": 3.792, "order": 0.12}], "forming": [{"bond": "Br–H", "length_Å": 1.748, "order": 0.42}, {"bond": "Mo–N", "length_Å": 2.057, "order": 0.72}], "moving_hydrogen's_intrinsic_charge_e": 0.24, "centre's_intrinsic_charge_e": 1.09, "atoms_Å": "Mo 0.000 0.000 0.000; Br 0.418 2.035 -1.262; Br 2.341 -0.440 -0.030; Br -3.735 0.650 -0.083; Br -0.392 -2.376 0.323; Br -0.533 0.851 2.093; N -1.342 -0.303 -1.530; H -2.370 0.071 -1.010; H -1.219 0.282 -2.348; H -1.502 -1.268 -1.793"}}, "rates": {"method": "Transition-state theory for this one path, with no tunnelling or recrossing, for a free precursor molecule in 100 Pa of the co-reactant. It's capped where the step or its reverse would outrun the collisions of hard spheres 5 Å across. Where the two bind by over about 90 kJ/mol, most of the precursor can be held as their complex, and reacts more slowly than this. It's the forward rate alone, in the high-pressure limit, so a small molecule at a reactor's pressure can be far slower, and a surface far faster. The rates aren't checked against measurements, and an error of 10 kJ/mol changes one 8-fold at 300 °C. The methods share their entropies, whose error can be tenfold too, and isn't in the spread.", "200 °C": {"log10_of_the_rate_per_s": {"ωB97M-V": -2.5, "PBE0-D3(BJ)": -1.1, "r²SCAN-D4": -0.6, "ωB97M(2)": -3.2, "CCSD(T)": -2.5}, "spread_across_methods_in_powers_of_ten": 2.6, "in_ωB97M-V": {"set_by": "the saddle", "ΔH_kJ_per_mol": 36, "log10_of_the_prefactor_of_exp(−ΔH/RT)_per_s": 1.5}}, "300 °C": {"log10_of_the_rate_per_s": {"ωB97M-V": -1.7, "PBE0-D3(BJ)": -0.6, "r²SCAN-D4": -0.2, "ωB97M(2)": -2.3, "CCSD(T)": -1.8}, "spread_across_methods_in_powers_of_ten": 2.1, "in_ωB97M-V": {"set_by": "the saddle", "ΔH_kJ_per_mol": 36, "log10_of_the_prefactor_of_exp(−ΔH/RT)_per_s": 1.6}}, "400 °C": {"log10_of_the_rate_per_s": {"ωB97M-V": -1.2, "PBE0-D3(BJ)": -0.2, "r²SCAN-D4": 0.1, "ωB97M(2)": -1.7, "CCSD(T)": -1.2}, "spread_across_methods_in_powers_of_ten": 1.8, "in_ωB97M-V": {"set_by": "the saddle", "ΔH_kJ_per_mol": 37, "log10_of_the_prefactor_of_exp(−ΔH/RT)_per_s": 1.7}}}, "species": [{"species": "MoBr5", "name": "molybdenum pentabromide", "formula": "Br5Mo", "spin": "doublet", "⟨S²⟩_in_ωB97M-V": 0.764, "starts_relaxed": {"by the learned potential": 16, "by DFT, until clearly higher": 6}, "in_PBE0-D3(BJ)": {"bonds_to_the_centre": [{"ligand": "Br", "count": 2, "distances_Å": {"Mo–Br": 2.409}, "bond_order": 0.98, "relaxed_force_constant_N_per_m": 129, "ligand's_intrinsic_charge_e": -0.2}, {"ligand": "Br", "count": 2, "distances_Å": {"Mo–Br": 2.433}, "bond_order": 0.94, "relaxed_force_constant_N_per_m": 154, "ligand's_intrinsic_charge_e": -0.24}, {"ligand": "Br", "count": 1, "distances_Å": {"Mo–Br": 2.328}, "bond_order": 1.15, "relaxed_force_constant_N_per_m": 170, "ligand's_intrinsic_charge_e": -0.09}], "angles_degrees": {"Br–Mo–Br": [86, 100, 113, 133, 159]}, "centre's_charge_e": {"intrinsic": 0.98, "Bader": 1.75}, "centre's_intrinsic_spin_population": 0.98, "dipole_moment_D": 1.7, "highest_filled_level_eV": -7.49, "orbital_gap_eV": 2.5, "zero_point_energy_kJ_per_mol": 12.1, "entropy_at_298_K_J_per_mol_K": 459, "strongest_harmonic_infrared_bands_[cm⁻¹,km/mol]": [[298, 101], [312, 59], [342, 52]], "atoms_Å": "Mo 0.000 0.000 0.000; Br 0.300 1.377 -1.954; Br 2.429 -0.115 0.079; Br -2.238 0.948 0.110; Br -0.508 -2.216 -0.501; Br 0.117 0.443 2.365"}}, {"species": "NH3", "name": "ammonia", "formula": "H3N", "smiles": "N", "spin": "singlet"}, {"species": "MoBr4(NH2)", "name": "amidotetrabromomolybdenum", "formula": "H2Br4MoN", "spin": "doublet", "⟨S²⟩_in_ωB97M-V": 0.758, "starts_relaxed": {"by the learned potential": 24, "by DFT, until clearly higher": 7}, "in_PBE0-D3(BJ)": {"bonds_to_the_centre": [{"ligand": "Br", "count": 2, "distances_Å": {"Mo–Br": 2.461}, "bond_order": 0.86, "relaxed_force_constant_N_per_m": 156, "ligand's_intrinsic_charge_e": -0.32}, {"ligand": "Br", "count": 2, "distances_Å": {"Mo–Br": 2.394}, "bond_order": 0.98, "relaxed_force_constant_N_per_m": 126, "ligand's_intrinsic_charge_e": -0.22}, {"ligand": "NH2", "count": 1, "distances_Å": {"Mo–N": 1.874}, "bond_order": 1.24, "relaxed_force_constant_N_per_m": 436, "ligand's_intrinsic_charge_e": -0.07}], "angles_degrees": {"Br–Mo–Br": [92, 127, 173], "Br–Mo–N": [86, 116]}, "centre's_charge_e": {"intrinsic": 1.15, "Bader": 1.93}, "centre's_intrinsic_spin_population": 0.95, "dipole_moment_D": 2.19, "highest_filled_level_eV": -7.33, "orbital_gap_eV": 2.47, "zero_point_energy_kJ_per_mol": 79.0, "entropy_at_298_K_J_per_mol_K": 445, "strongest_harmonic_infrared_bands_[cm⁻¹,km/mol]": [[275, 139], [314, 98], [573, 119], [1511, 74], [3537, 73]], "atoms_Å": "Mo 0.000 0.000 0.000; Br -0.886 -1.867 -1.336; Br 0.809 1.699 1.585; Br 2.201 -0.322 -0.885; Br -1.697 1.478 -0.819; N -0.446 -1.022 1.506; H -0.870 -1.937 1.434; H -0.281 -0.698 2.449"}}, {"species": "HBr", "name": "hydrogen bromide", "formula": "HBr", "smiles": "Br", "spin": "singlet"}], "run_times": ["search over shapes, conformers and spins, with the learned potential OrbMol-v2, 4 runs (2 to 8 atoms): 10 to 38 s each on 4 vCPUs (AMD EPYC).", "PBE0-D3(BJ) relaxations and vibrations, in the DFT code, 2 runs (6 to 8 atoms): 3,174 to 3,345 s each on 8 vCPUs (AMD EPYC).", "single points in four functionals, with PBE0's charges and bond orders, in the DFT code, 3 runs (6 to 10 atoms): 237 to 450 s each on 8 vCPUs (AMD EPYC).", "PBE0-D3(BJ) relaxations and vibrations, in the DFT code, 2 runs (2 to 4 atoms): 6 to 7 s each on 4 vCPUs (AMD EPYC).", "single points in four functionals, with PBE0's charges and bond orders, in the DFT code, 2 runs (2 to 4 atoms): 10 to 15 s each on 4 vCPUs (AMD EPYC).", "PBE0 single points without and with spin–orbit coupling, in the DFT code, 4 runs (2 to 8 atoms): 3 to 208 s each on 4 vCPUs (AMD EPYC).", "CCSD(T) in a triple-zeta basis, and MP2 in a quadruple-zeta one, in the DFT code, 3 runs (6 to 10 atoms): 124 to 356 s each on one H200.", "CCSD(T) in a triple-zeta basis, and MP2 in a quadruple-zeta one, in the DFT code, 2 runs (2 to 4 atoms): 3 s each on 4 vCPUs (AMD EPYC).", "search for the saddle point, with the learned potential OrbMol-v2 (10 atoms): 100 s on 4 vCPUs (AMD EPYC).", "PBE0-D3(BJ) saddle search and vibrations, in the DFT code (10 atoms): 3,392 s on 8 vCPUs (AMD EPYC).", "PBE0 single points without and with spin–orbit coupling, in the DFT code (10 atoms): 194 s on 8 vCPUs (AMD EPYC)."]}